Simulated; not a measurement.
{"formula": "(NH4)2(N2H6)(SO4)2", "space_group": "P-1", "property": "relaxed structure and formation energy", "method": {"name": "r²SCAN+rVV10", "program": "dft", "known_error": "On molecular and organic crystals with hydrogen in our tests, none with a Hubbard U, it put 14 formation energies 0.1 eV per atom below their measured enthalpies, and made volumes 5% too small, on average. Its competing phases and elements may have used any of our builds. Put on one zero, their energies agreed within 0.13 meV per atom in nine of ten, but about one magnetic run in fifty ended in another state."}, "notes": ["The hull is built from a list of measured and predicted phases of these elements, in the same method. Most of those were relaxed by a learned potential and then loosely by DFT, which in a few left the potential's cell as it was.", "The formation energy leaves out zero-point energy, which matters with so much hydrogen, and in our tests those of compounds rich in N–H bonds lay 0.06 to 0.19 eV per atom below their measured enthalpies.", "The cohesive energy is relative to free atoms, and not to free molecules.", "A label such as N1 counts that element's sites, in the structure's order.", "Our list of phases has no other structure of this formula, so none was compared.", "In a crystal of molecules, the gap in r²SCAN+rVV10 was typically 35 to 45% narrower than by G₀W₀ in our tests."], "values": {"formation_energy_eV_per_atom": -0.887, "energy_above_hull_meV_per_atom": 45, "cohesive_energy_eV_per_atom": 3.77, "band_gap_eV": 6.06, "gap_is_direct": false, "least_direct_gap_eV": 6.12, "density_g_per_cm3": 1.98, "volume_Å3_per_atom": 7.87, "magnetic_order": "none", "dimensions_of_bonding": 0, "is_polar": false, "nearest_neighbours_Å": {"N–H": 1.02, "S–O": 1.48}, "neighbours": {"N1": "3 H (1 at 1.03, 1 at 1.04 and 1 at 1.06 Å) and 1 N at 1.43 Å", "N2": "4 H (1 at 1.02, 2 at 1.03 and 1 at 1.04 Å)", "H1, H3, H5, H6 and H7": "1 N at 1.02 to 1.04 Å, facing 1 O at 1.79 to 1.96 Å (N–H···O 138 to 178°)", "H2 and H4": "1 N at 1.04 to 1.06 Å, facing 1 O at 1.66 to 1.71 Å (N–H···O 153 to 173°)", "S": "4 O (2 at 1.48 and 2 at 1.49 Å)", "O1, O2, O3 and O4": "1 S at 1.48 to 1.49 Å"}, "lowest_mixture_of_other_formulas": [{"formula": "(NH4)3(HSO4)(SO4)", "space_group": "P-1", "share_of_atoms": 0.619, "formation_energy_eV_per_atom": -0.974}, {"formula": "(NH4)2SO4", "space_group": "Pna2_1", "share_of_atoms": 0.357, "formation_energy_eV_per_atom": -0.92, "structure_is_from": "the Materials Project"}, {"formula": "N2", "space_group": "P4_2/mnm", "share_of_atoms": 0.024, "formation_energy_eV_per_atom": -0.047, "structure_is_from": "the Materials Project"}], "energy_above_that_mixture_meV_per_atom": 45}, "structure": {"cell": {"a": 5.569, "b": 5.554, "c": 8.439, "alpha": 71.4, "beta": 73, "gamma": 65.05}, "sites": [["N", "2i", 0.0659, 0.3645, 0.4867], ["N", "2i", 0.1866, 0.7149, 0.9132], ["H", "2i", 0.0054, 0.7404, 0.8879], ["H", "2i", 0.0801, 0.7176, 0.5019], ["H", "2i", 0.1837, 0.3662, 0.3667], ["H", "2i", 0.1829, 0.2522, 0.5808], ["H", "2i", 0.1805, 0.6799, 0.0407], ["H", "2i", 0.2262, 0.8924, 0.8559], ["H", "2i", 0.3434, 0.5564, 0.8662], ["S", "2i", 0.4154, 0.8762, 0.2749], ["O", "2i", 0.2953, 0.1676, 0.1907], ["O", "2i", 0.2852, 0.2063, 0.7641], ["O", "2i", 0.3227, 0.8382, 0.4621], ["O", "2i", 0.3372, 0.7035, 0.2128]], "relaxed_in": "r²SCAN+rVV10", "before_relaxation": {"source": "a calculated one from the Materials Project", "space_group": "P-1", "cell": {"a": 5.588, "b": 5.615, "c": 8.695, "alpha": 72.23, "beta": 75.09, "gamma": 67.4}, "sites": [["N", "2i", 0.0738, 0.3722, 0.4816], ["N", "2i", 0.1938, 0.7094, 0.9129], ["H", "2i", 0.0052, 0.7431, 0.8931], ["H", "2i", 0.0612, 0.7294, 0.5054], ["H", "2i", 0.1773, 0.3993, 0.3636], ["H", "2i", 0.2026, 0.2667, 0.5685], ["H", "2i", 0.205, 0.6778, 0.0348], ["H", "2i", 0.2448, 0.8788, 0.8508], ["H", "2i", 0.3314, 0.5502, 0.8677], ["S", "2i", 0.4031, 0.8753, 0.2748], ["O", "2i", 0.2858, 0.1574, 0.1892], ["O", "2i", 0.3036, 0.1935, 0.7537], ["O", "2i", 0.3071, 0.8378, 0.4549], ["O", "2i", 0.3335, 0.695, 0.2112]]}}, "notes_on_the_results": {"notes": ["DFT reaches this structure both by itself and after a learned potential has taken the relaxation's first steps. No distortion of lower symmetry was looked for, except any that an order of spins or orbitals brings, so the crystal may be unstable against one.", "The strongest bonds, judged by their lengths, form separate N₂H₆, NH₄ and SO₄ groups, and the shortest contact between those is H–O at 1.66 Å. Between atoms other than H it is N–O at 2.68 Å.", "The formation energy is relative to N₂ molecules, H₂ molecules, orthorhombic S₈ and O₂ molecules.", "No moments survive from a start with parallel spins.", "The band gap is indirect, from the zone-boundary point k = (0.5, 0.5, 0) to Γ. The least direct gap lies at Γ. Here k is in the reciprocal axes of the conventional cell."]}, "run_times": {"relaxation_and_ground_state": ["The learned potential PET-MAD, first guess at the structure, which DFT may not use (28 atoms): 14 s on 4 vCPUs (Intel Xeon).", "r²SCAN+rVV10 single point, 2 runs (28 atoms, 48 k-points, spin-polarised): 4 to 11 s each on 16 vCPUs.", "r²SCAN+rVV10 relaxation, 3 runs (28 atoms): from 8 s (210 k-points, 2 steps) to 17 s (48 k-points, 11 steps) on 16 vCPUs, summing to 41 s.", "r²SCAN+rVV10 single point with band energies, 2 runs (28 atoms, 48 k-points): 10 s (bands at 14 k-points) and 21 s (bands at 133 k-points) on 16 vCPUs (Intel Xeon).", "Together these used 24 vCPU-minutes."]}}